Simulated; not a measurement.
{"formula": "CdZn4S5", "space_group": "P3m1", "property": "lattice thermal conductivity", "of": {"temperature_K": 600}, "method": {"name": "the phonons' Boltzmann equation with three-phonon, four-phonon and isotope scattering, and wave-like tunnelling between branches, on forces from r²SCAN", "program": "The DFT code, phono3py 4.13 and FourPhonon 1.3, with our own scripts for the force constants", "known_error": "In our tests near 300 K, some in PBEsol, crystals that were too anharmonic for this method or had imaginary modes came out at 0.3 to 4 times the measured value."}, "notes": ["Cd and Zn are ordered here on sites with like surroundings, over which a real sample may mix them at random. The conductivity is the ordered model's. Scattering by disorder is left out, so the disordered alloy's may be several times lower, above all where it mixes unlike masses.", "An element's sites are numbered in the order in which the structure lists them.", "Wavevectors q are in the reciprocal axes of the conventional cell.", "The remaining notes are on the crystal's structure and ground state.", "The gap in r²SCAN is typically 20 to 30% too narrow, by our tests."], "caution": "Some of these results are doubtful; see the notes after them.", "structure": {"cell": {"a": 3.864, "c": 31.972}, "sites": [["Cd", "1a", 0, 0, 0], ["Cd", "1a", 0, 0, 0.2094], ["Zn", "1a", 0, 0, 0.4092], ["Zn", "1a", 0, 0, 0.6029], ["Zn", "1a", 0, 0, 0.7966], ["Zn", "1b", "1/3", "2/3", 0.1027], ["Zn", "1b", "1/3", "2/3", 0.3123], ["Zn", "1b", "1/3", "2/3", 0.506], ["Zn", "1b", "1/3", "2/3", 0.6998], ["Zn", "1b", "1/3", "2/3", 0.8932], ["S", "1a", 0, 0, 0.0791], ["S", "1a", 0, 0, 0.2885], ["S", "1a", 0, 0, 0.4822], ["S", "1a", 0, 0, 0.676], ["S", "1a", 0, 0, 0.8697], ["S", "1b", "1/3", "2/3", 0.1754], ["S", "1b", "1/3", "2/3", 0.3854], ["S", "1b", "1/3", "2/3", 0.5791], ["S", "1b", "1/3", "2/3", 0.7728], ["S", "1b", "1/3", "2/3", 0.9659]], "relaxed_in": "r²SCAN", "starting_structure": "a calculated one from the Materials Project"}, "values": {"conductivity_W_per_m_K": null}, "ground_state": {"method": "r²SCAN", "program": "dft", "energy_above_hull_meV_per_atom": 23, "magnetic_order": "none"}, "notes_on_the_results": {"notes": ["The conductivity isn't settled, since in displacements as large as thermal motion's at 600 K the cubic forces are 30.2% of the harmonic ones, and we trust force constants of the lattice at rest only up to 30%. Its phonons' widths are on average 4.3% of their frequencies. The fitted force constants give no imaginary phonon.", "The solution itself came to 4.75 W/(m K), as a mean over directions. That and the figures below may be far off, and count as no values. In our tests, crystals that were too anharmonic mostly came out at 0.4 to 0.9 times their measured conductivities, but CuI at 4 times. The force constants were fitted to the forces in 70 randomly displaced supercells, with Born charges found by perturbation theory with r²SCAN.", "By direction, the solution came to 5.44 W/(m K) in the plane of a and b, and 3.37 along c.", "The heat capacity is 1.96 MJ/(m³ K). In displacements as large as classical thermal motion's, the cubic forces are 30% of the harmonic ones. The strongest bonds set that figure, which says little of a loosely held atom. Over all the modes, most of which carry little heat, the phonons' widths are on average 4.3% of their frequencies. Four-phonon collisions make 31% of the scattering of those that carry the heat.", "Half of the heat is carried by phonons below 48 cm⁻¹, and nine tenths below 105, in a spectrum that reaches 347 and whose widest gap runs from 194 to 257. Half is carried by free paths of over 58 nm, in modes that hold 0.79% of the heat capacity. Half is carried by phonons that are faster than 2.3 km/s, and half by those that live longer than 25 ps. These medians follow whichever modes still carry the heat, so more scattering can raise them.", "By frequency, in steps of 20 cm⁻¹ from zero, the shares of the heat are 6, 31, 27, 17, 8, 4 and 3%, with 4% above 140. By branch, counted from the lowest at each wavevector, the first 6 carry 8, 16, 5, 8, 8 and 5%, and the other 54 together 51%.", "These are the 8 modes with the largest shares of the heat on this mesh of 363 wavevectors, each with its number of equivalent wavevectors, its frequency, speed and lifetime, and their joint share: branch 8 at q = (1/11, 0, 0), ×6, 47 cm⁻¹, 4.2 km/s, 31 ps, 4.9%; branch 2 at q = (1/11, 0, 0), ×6, 22 cm⁻¹, 2.4 km/s, 91 ps, 4.4%; branch 2 at q = (1/11, 0, 1/3), ×6, 24 cm⁻¹, 2.4 km/s, 88 ps, 3.9%; branch 5 at q = (0, 0, 1/3), ×2, 20 cm⁻¹, 5.7 km/s, 140 ps, 3.7%; branch 2 at q = (0, 1/11, 1/3), ×6, 24 cm⁻¹, 2.4 km/s, 72 ps, 3.1%; branch 9 at q = (1/11, 0, 1/3), ×6, 51 cm⁻¹, 3.4 km/s, 27 ps, 2.3%; branch 4 at q = (0, 1/11, 1/3), ×6, 31 cm⁻¹, 2.8 km/s, 58 ps, 1.9%; branch 2 at q = (0, 0, 1/3), ×2, 8 cm⁻¹, 2.3 km/s, 440 ps, 1.9%. The modes nearest Γ also stand for the longer waves that the mesh misses, so their shares, and those of the lowest frequencies, depend on the mesh. The four-phonon rates are sampled at random, so the lifetime and share of a mode that is scattered mostly that way can be far off.", "It would be 55% higher without four-phonon scattering, 2% higher with one isotope of each element, and 1% lower by relaxation times, which treat every collision as resisting the flow. Tunnelling between modes gives 5% of it, or 0.24 W/(m K), which is left out of the shares of the heat above. Our own correction for the longest sound waves, which phono3py's mesh samples poorly, gives 7% of the conductivity. In grains of 100 nm, whose walls scatter every phonon, it is 2.92 W/(m K), or 61% as much. Of the heat in those grains, tunnelling aside, half is carried below 62 cm⁻¹ and nine tenths below 128, and the lowest three branches carry 19%. With the bulk crystal's tunnelling, the conductivity within such a grain is 3.61 W/(m K) along a, 3.61 along b and 1.54 along c. Tunnelling isn't calculated again for the mean values without four-phonon scattering, with one isotope of each element and in grains, but is held at 0.24 W/(m K).", "By the fitted force constants, the lowest optical mode at Γ is 23 cm⁻¹, moving the atoms mostly perpendicular to c, with 46% of its kinetic energy on Zn (11% on Zn6), 28% on S and 26% on Cd (22% on Cd1); and the lowest mode of the waves that double the cell, at A, is 12 cm⁻¹, moving the atoms mostly perpendicular to c, with 60% of its kinetic energy on Zn (11% on Zn7 and 11% on Zn2) and 31% on S. Under 40 cm⁻¹ the fit can be off by tens of cm⁻¹, and can hide a weak instability.", "At 600 K its phonons are strongly damped. Heat then also shifts their frequencies, which is left out, and can change the value by a third or more.", "In its harmonic spectrum, by frozen waves, a mode at Γ or on the zone's boundary is too soft, beside the calculation's noise, to be sure of its frequency or that it's real."]}, "run_times": {"this_property": ["Drawing of randomly displaced supercells: 2 s on 4 vCPUs (AMD EPYC).", "r²SCAN single point, 74 runs: from 14 s (60 atoms, 9 k-points) to 56 s (100 atoms, 12 k-points) on 16 vCPUs (AMD EPYC), summing to 35 min.", "r²SCAN DFPT permittivity and Born charges with their ground state (20 atoms, 49 k-points, further k-points of its own for the field's response): 84 s on 16 vCPUs (AMD EPYC).", "phono3py and FourPhonon, phonon Boltzmann transport with three-phonon scattering and randomly sampled four-phonon processes, after a fit of force constants to given forces (20 atoms, 363 three-phonon q-points): 7.0 min on 16 vCPUs (AMD EPYC).", "Together these used 12 vCPU-hours."]}}